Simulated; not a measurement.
{"formula": "Er3Al5O12", "space_group": "Ia-3d", "property": "relaxed structure and ground state", "method": {"name": "r²SCANh", "program": "our DFT code", "in_general": "The crystal is relaxed with density functional theory in our DFT code, a plane-wave PAW code, using r²SCANh, a hybrid of r²SCAN with a tenth of exact exchange, with spin. DFT starts from a learned potential's guess (PET-MAD or PET-OMat) where that lies near the starting structure, and from the starting structure too where the guess goes far. A few collinear magnetic orders are tried wherever a moment survives, and the relaxation keeps the starting symmetry unless such an order lowers it. All this is at 0 K, for perfectly ordered crystals, without zero-point energy, spin–orbit coupling, a Hubbard U or long-range dispersion forces. Here r²SCAN relaxes each crystal first and searches its magnetic orders. r²SCANh then relaxes it again on a coarser k-mesh, and its energy is corrected to the usual mesh by the change that r²SCAN shows between the two. That leaves an error of about 2 meV per atom in an insulator, and up to 20 in a metal. Where both functionals give a crystal no moments and a gap of over 0.15 eV, and r²SCAN shows that the coarser mesh displaces its structure, that is corrected in the same way.", "caveats": ["Holding 4f in the core can leave false steps in formation energy against La and Lu, which keep it in the valence. We haven't measured them in r²SCANh. A frozen 4f shell overstates the lanthanides' contraction. In our r²SCAN tests against measured cells, insulators' volumes were typically 2% too large with Pr or Nd and 1 to 2% too small with Dy to Tm, against 0.5% too large with Y, La or Lu.", "Our PAW files hold the 4f electrons of Er in the core, as those of a trivalent ion, so its 4f moments and levels are left out unless a method treats that shell by name."]}, "notes": ["Er is calculated as trivalent, with its 4f electrons held in the core, so their moment and levels are left out. Its PAW file is pslibrary's, regenerated by Quantum ESPRESSO 7.5's atomic code with an added f projector that was set by agreement with VASP.", "Holding 4f in the core can leave false steps in formation energy against La and Lu, which keep it in the valence. We haven't measured them in r²SCANh. A frozen 4f shell overstates the lanthanides' contraction. In our r²SCAN tests against measured cells, insulators' volumes were typically 2% too large with Pr or Nd and 1 to 2% too small with Dy to Tm, against 0.5% too large with Y, La or Lu."], "values": {"volume_Å3_per_atom": 10.55, "density_g_per_cm3": 6.52, "band_gap_eV": 6.22, "least_direct_gap_eV": 6.22, "magnetic_order_without_4f_moments": "none"}, "structure": {"cell": {"a": 11.905}, "sites": [["Er", "24c", 0.125, 0, 0.25], ["Al", "16a", 0, 0, 0], ["Al", "24d", 0.375, 0, 0.25], ["O", "96h", 0.0301, 0.0517, 0.6493]], "relaxed_in": "r²SCANh", "starting_structure": "a measured one from the Crystallography Open Database", "before_relaxation": {"space_group": "Ia-3d", "cell": {"a": 11.983}, "sites": [["Er", "24c", 0.125, 0, 0.25], ["Al", "16a", 0, 0, 0], ["Al", "24d", 0.375, 0, 0.25], ["O", "96h", 0.0303, 0.051, 0.649]]}}, "measured": ["Measured at 295 K: a = 11.983 Å (Dobrzycki et al., Inorganic Chemistry, 2004; COD 4312132). The relaxed volume is 1.9% smaller. In the measured cell, the relaxed fractional coordinates put every atom within 0.01 Å of its measured place."], "notes_on_the_results": {"notes": ["Relaxed Er₃Al₅O₁₂: space group Ia-3d, 80 atoms in the primitive cell, 10.55 Å³ per atom, 6.52 g/cm³", "Neighbours: Er has 8 O (4 at 2.29 and 4 at 2.40 Å). Al1 has 6 O at 1.92 Å [AlO₆ octahedron, angles 86 to 94°]. Al2 has 4 O at 1.76 Å [AlO₄ tetrahedron, angles 100 to 114°]. O has 2 Al at 1.76 and 1.92 Å (130° apart) and 2 Er at 2.29 and 2.40 Å. The shortest Er–Al distance is 2.98 Å, Al–Al 3.33 Å and Er–Er 3.65 Å.", "Formation energy: −3.648 eV per atom, from hcp Er (space group P6_3/mmc), fcc Al (space group Fm-3m) and O₂ molecules.", "Magnetism: no moments. Er's 4f moment is left out, since its 4f electrons are held in the core.", "r²SCAN had relaxed the crystal to 10.62 Å³ per atom.", "Band gap (r²SCANh): 6.22 eV, direct, at Γ. On this structure r²SCAN's gap is 5.33 eV, and direct."]}, "run_times": {"this_calculation": ["The learned potential PET-OMat, first guess at the structure, which DFT may not use (80 atoms): 11 s on 4 vCPUs (Intel Xeon).", "Our DFT code, r²SCAN single point, 4 runs (80 atoms): from 15 s (2×2×2 k-mesh) to 57 s (4×4×4 k-mesh) on 4 vCPUs, summing to 2.4 min.", "Our DFT code, r²SCAN relaxation (80 atoms, 3×3×3 k-mesh, 5 steps): 4 s on one H100 GPU.", "Our DFT code, r²SCANh relaxation (80 atoms, 2×2×2 k-mesh, 4 steps): 3.7 min on 32 vCPUs (AMD EPYC).", "Our DFT code, r²SCAN single point with band energies (80 atoms, 3×3×3 k-mesh, bands at 8 k-points): 19 s on 16 vCPUs (AMD EPYC).", "Our DFT code, r²SCAN single point with band energies (80 atoms, 3×3×3 k-mesh, bands at 8 k-points): 3 s on one H100 GPU.", "Our DFT code, r²SCAN single point with band energies (80 atoms, 3×3×3 k-mesh, bands at 2 k-points): 23 s on 4 vCPUs (AMD EPYC 9R45).", "Our DFT code, r²SCANh single point (80 atoms, 2×2×2 k-mesh): 1.8 min on 16 vCPUs (AMD EPYC).", "Together these used 2.8 vCPU-hours and 7 s of an H100."]}}